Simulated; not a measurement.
{"formula": "Gd3Al5O12", "space_group": "Ia-3d", "property": "Raman spectrum", "method": {"name": "harmonic modes at Γ, from force constants by displacements in r²SCAN", "program": "The DFT code, with our own scripts for the modes and their symmetries", "known_error": "In our tests on 11 magnets with a gap, ten of them with a U, half of 62 measured Raman lines were met within 1.2%, and nine in ten within 3.8%."}, "notes": ["Only a few kinds of bond are examined in naming a mode's motion, so it may also stretch others.", "At third order the DFT code takes a magnet only in a GGA without a U, whose gap is usually far too narrow, and the response may then be several times too large.", "The magnetic order has less symmetry than the atoms, and the modes are averaged over its domains, so any splitting that it causes is left out.", "Scattering by magnons is left out.", "The remaining notes are on the crystal's structure and ground state.", "The gap in r²SCAN is typically 20 to 30% too narrow, by our tests.", "r²SCAN can choose the wrong magnetic order, or give one to a crystal that really has none."], "caution": "The crystal's structure or ground state is in some doubt; see the notes after the results.", "values": {"lines_allowed_by_symmetry": 25, "strongest_line_cm-1": null, "strongest_line_percent_of_area": null, "strongest_line_efficiency_1e-9_per_cm_per_sr": null, "total_efficiency_1e-9_per_cm_per_sr": null, "lines": [{"frequency_cm-1": 107, "symmetry": "T2g", "kinetic_energy_and_motion": "Gd 97%"}, {"frequency_cm-1": 127, "symmetry": "Eg", "kinetic_energy_and_motion": "Gd 81%"}, {"frequency_cm-1": 167, "symmetry": "T2g", "kinetic_energy_and_motion": "Gd 95%"}, {"frequency_cm-1": 235, "symmetry": "T2g", "kinetic_energy_and_motion": "O 60%, Al 38%"}, {"frequency_cm-1": 256, "symmetry": "T2g", "kinetic_energy_and_motion": "O 68%, Al 31%"}, {"frequency_cm-1": 290, "symmetry": "T2g", "kinetic_energy_and_motion": "O 84%"}, {"frequency_cm-1": 309, "symmetry": "Eg", "kinetic_energy_and_motion": "O 94%"}, {"frequency_cm-1": 319, "symmetry": "Eg", "kinetic_energy_and_motion": "O 81%"}, {"frequency_cm-1": 363, "symmetry": "T2g", "kinetic_energy_and_motion": "O 58%, Al 42%"}, {"frequency_cm-1": 363, "symmetry": "A1g", "kinetic_energy_and_motion": "O 100%"}, {"frequency_cm-1": 389, "symmetry": "Eg", "kinetic_energy_and_motion": "O 88%"}, {"frequency_cm-1": 395, "symmetry": "T2g", "kinetic_energy_and_motion": "O 89%"}, {"frequency_cm-1": 431, "symmetry": "T2g", "kinetic_energy_and_motion": "O 71%, Al 29%"}, {"frequency_cm-1": 465, "symmetry": "T2g", "kinetic_energy_and_motion": "O 94%"}, {"frequency_cm-1": 505, "symmetry": "Eg", "kinetic_energy_and_motion": "O 82%, Al 17%"}, {"frequency_cm-1": 530, "symmetry": "Eg", "kinetic_energy_and_motion": "O 91%"}, {"frequency_cm-1": 532, "symmetry": "T2g", "kinetic_energy_and_motion": "O 96%"}, {"frequency_cm-1": 555, "symmetry": "A1g", "kinetic_energy_and_motion": "O 100%"}, {"frequency_cm-1": 590, "symmetry": "T2g", "kinetic_energy_and_motion": "O 83%, Al 17%"}, {"frequency_cm-1": 683, "symmetry": "T2g", "kinetic_energy_and_motion": "O 65%, Al 35%; stretches Al–O"}, {"frequency_cm-1": 701, "symmetry": "Eg", "kinetic_energy_and_motion": "O 100%; stretches Al–O"}, {"frequency_cm-1": 709, "symmetry": "T2g", "kinetic_energy_and_motion": "O 58%, Al 41%; stretches Al–O"}, {"frequency_cm-1": 743, "symmetry": "Eg", "kinetic_energy_and_motion": "O 54%, Al 46%; stretches Al–O"}, {"frequency_cm-1": 769, "symmetry": "A1g", "kinetic_energy_and_motion": "O 100%; stretches Al–O"}, {"frequency_cm-1": 840, "symmetry": "T2g", "kinetic_energy_and_motion": "O 67%, Al 32%; stretches Al–O"}], "optical_modes_by_where_symmetry_allows_them": {"Raman": "3A1g + 8Eg + 14T2g", "infrared": "17T1u", "neither Raman nor infrared": "5A1u + 5A2g + 5A2u + 10Eu + 14T1g + 16T2u"}}, "structure": {"cell": {"a": 12.107}, "sites": [["Gd", "24c", 0.125, 0, 0.25], ["Al", "16a", 0, 0, 0], ["Al", "24d", 0.375, 0, 0.25], ["O", "96h", 0.0317, 0.049, 0.6483]], "relaxed_in": "r²SCAN", "starting_structure": "a calculated one from the Materials Project"}, "ground_state": {"method": "r²SCAN", "program": "dft", "energy_above_hull_meV_per_atom": 0, "magnetic_order": "antiferromagnetic", "kind_of_order_is_decided_in_this_method": false}, "notes_on_the_results": {"notes": ["The run for the Raman lines' strengths gave no result.", "A separate calculation of its harmonic spectrum, by frozen waves, found no imaginary mode at its own wavevectors.", "The remaining notes are on the crystal's structure and ground state.", "The magnetic order is undecided, since the lowest states are too close to rank with confidence.", "The gap depends on the order: in r²SCAN and on the same k-points, another state, with a net moment of 7.0 μB per formula unit, has a gap that is 0.13 eV narrower."]}, "run_times": {"this_property": ["r²SCAN finite-difference Γ-point phonons with their ground state (80 atoms, 3×3×3 k-mesh, spin-polarised): 5.9 h on 16 vCPUs (AMD EPYC).", "PBEsol single point (80 atoms, 3×3×3 k-mesh, spin-polarised): 37 s on 16 vCPUs (AMD EPYC).", "PBEsol DFPT Raman tensors and χ⁽²⁾ with their ground state, stopped by an error (80 atoms, 2×2×2 k-mesh, spin-polarised): 19 min on 16 vCPUs (AMD EPYC).", "Together these used 100 vCPU-hours."]}}